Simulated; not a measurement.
{"formula": "Ba4Nb3O12", "space_group": "P6_3mc", "property": "relaxed structure and formation energy", "method": {"name": "r²SCAN", "program": "dft", "known_error": "On oxides and halides in our tests, it missed measured formation enthalpies by 0.07 eV per atom and volumes by 1% on average. Its competing phases and elements may have used one too. Put on one zero, their energies agreed within 0.13 meV per atom in nine of ten, but about one magnetic run in fifty ended in another state."}, "notes": ["A learned potential took the relaxation's first steps, and DFT finished it. No distortion of lower symmetry was looked for, except any that an order of spins or orbitals brings, so the crystal may be unstable against one.", "The hull is built from a list of measured and predicted phases of these elements, in the same method. Most of those were relaxed by a learned potential and then loosely by DFT, which in a few left the potential's cell as it was.", "In our tests the cohesive energies of 22 transition metals missed by 0.4 eV per atom on average, and a compound carries its elements' errors in proportion.", "The states at the Fermi level are averaged over about 0.1 eV.", "A label such as Ba1 counts that element's sites, in the structure's order.", "The formation energy is relative to bcc Ba, bcc Nb and O₂ molecules.", "Our list of phases has no other structure of this formula, so none was compared.", "The relaxed crystal is itself among the listed phases, one from the Materials Project.", "Without a U, r²SCAN can turn an insulating oxide or halide with moments into a metal.", "r²SCAN can give a metal moments that are too large, or that the real one lacks, and can choose the wrong order."], "caution": "Some of these results are doubtful; see the notes after them.", "values": {"formation_energy_eV_per_atom": -3.04, "energy_above_hull_meV_per_atom": 84, "cohesive_energy_eV_per_atom": 6.28, "band_gap_eV": 0.0, "states_at_fermi_level_per_eV_per_atom": 0.34, "unenhanced_sommerfeld_coefficient_mJ_per_K2_per_mol_of_atoms": 0.81, "density_g_per_cm3": 5.99, "volume_Å3_per_atom": 14.89, "magnetic_order": "ferromagnetic", "kind_of_order_is_decided_in_this_method": false, "net_moment_μB_per_formula_unit": 1.0, "dimensions_of_bonding": 3, "is_polar": true, "nearest_neighbours_Å": {"Nb–O": 1.85, "Ba–O": 2.72}, "neighbours": {"Ba1": "12 O (3 at 2.72, 6 at 2.93 and 3 at 3.05 Å) [BaO₁₂ cuboctahedron]", "Ba2": "12 O (3 at 2.78, 6 at 2.98 and 3 at 3.34 Å) [BaO₁₂ cuboctahedron]", "Ba3": "12 O (3 at 2.74, 6 at 2.92 and 3 at 2.93 Å) [BaO₁₂ cuboctahedron]", "Ba4": "12 O (6 at 2.93, 3 at 2.94 and 3 at 3.03 Å) [BaO₁₂ anticuboctahedron]", "Nb1 and Nb2": "6 O (3 at 1.85 to 1.86 and 3 at 2.19 to 2.23 Å) [NbO₆ octahedron, uneven bonds, angles 84 to 101°]", "Nb3": "6 O (3 at 1.99 and 3 at 2.01 Å) [NbO₆ octahedron]", "O1 and O3": "1 Nb at 1.85 to 1.86 Å and 4 Ba at 2.72 to 2.98 Å", "O2": "2 Nb at 2.01 and 2.23 Å (175° apart) and 4 Ba (2 at 2.92, 1 at 3.03 and 1 at 3.05 Å)", "O4": "2 Nb at 1.99 and 2.19 Å (175° apart) and 4 Ba (3 at 2.93 and 1 at 3.34 Å)"}, "shortest_distances_of_other_pairs_Å": {"Ba–Nb": 3.44, "Ba–Ba": 3.87}, "lowest_mixture_of_other_formulas": [{"formula": "Ba5Nb4O15", "space_group": "P-3m1", "share_of_atoms": 0.947, "formation_energy_eV_per_atom": -3.21, "structure_is_from": "the Materials Project"}, {"formula": "BaO2", "space_group": "I4/mmm", "share_of_atoms": 0.04, "formation_energy_eV_per_atom": -2.087, "structure_is_from": "the Materials Project"}, {"formula": "O2", "space_group": "C2/m", "share_of_atoms": 0.013, "formation_energy_eV_per_atom": -0.028, "structure_is_from": "the Materials Project"}], "energy_above_that_mixture_meV_per_atom": 84}, "structure": {"cell": {"a": 5.837, "c": 19.18}, "sites": [["Ba", "2a", 0, 0, 0], ["Ba", "2b", "1/3", "2/3", 0.137], ["Ba", "2b", "1/3", "2/3", 0.362], ["Ba", "2b", "1/3", "2/3", 0.7364], ["Nb", "2a", 0, 0, 0.295], ["Nb", "2b", "1/3", "2/3", 0.5569], ["Nb", "2b", "1/3", "2/3", 0.9284], ["O", "6c", 0.1632, 0.8368, 0.2509], ["O", "6c", 0.1701, 0.8299, 0.8689], ["O", "6c", 0.1765, 0.8235, 0.6073], ["O", "6c", 0.4974, 0.5026, 0.9859]], "relaxed_in": "r²SCAN", "before_relaxation": {"source": "a calculated one from the Materials Project", "space_group": "P6_3mc", "cell": {"a": 5.922, "c": 19.459}, "sites": [["Ba", "2a", 0, 0, 0], ["Ba", "2b", "1/3", "2/3", 0.1356], ["Ba", "2b", "1/3", "2/3", 0.3595], ["Ba", "2b", "1/3", "2/3", 0.734], ["Nb", "2a", 0, 0, 0.2935], ["Nb", "2b", "1/3", "2/3", 0.5551], ["Nb", "2b", "1/3", "2/3", 0.9265], ["O", "6c", 0.1633, 0.8367, 0.2489], ["O", "6c", 0.1698, 0.8302, 0.8673], ["O", "6c", 0.1764, 0.8236, 0.6063], ["O", "6c", 0.4974, 0.5026, 0.9846]]}}, "notes_on_the_results": {"notes": ["The magnetic order is undecided, since a rougher run with opposed spins, which are slight within the atomic spheres, ended near or below parallel spins and wasn't followed up.", "Its Fermi level lies about 0.2 eV below a gap of about 3.3 eV, with 2 holes between them for every 38 atoms."]}, "run_times": {"relaxation_and_ground_state": ["The learned potential PET-MAD, first guess at the structure, which DFT may not use (38 atoms): 11 s on 4 vCPUs (Intel Xeon).", "r²SCAN single point (38 atoms, 32 k-points, spin-polarised): 24 s on 16 vCPUs (Intel Xeon).", "r²SCAN single point, 12 runs: from 40 s (38 atoms, 72 k-points, light settings) to 6.7 min (38 atoms, 243 k-points, spin-polarised) on 4 vCPUs, summing to 27 min.", "r²SCAN relaxation (38 atoms, 98 k-points, spin-polarised, 7 steps): 7 s on one H100 GPU.", "r²SCAN single point with band energies (38 atoms, 243 k-points, bands at 63 k-points, spin-polarised): 97 s on 16 vCPUs (AMD EPYC).", "r²SCAN single point with band energies (38 atoms, 243 k-points, bands at 3 k-points, spin-polarised): 4.6 min on 4 vCPUs (Intel Xeon 6975P-C).", "Together these used 2.6 vCPU-hours and 7 s of an H100."]}}